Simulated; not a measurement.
{"step": "Al(C2H5)3I* → Al(C2H5)3* + I*", "face": "D0₂₃-ZrAl₃(110)", "about": "Part of a network of reactions for the thermal atomic layer deposition of ZrAl3 on itself. The slab was cut from the crystal at rev-vdW-DF2's lattice (a = 4.007, c = 17.296 Å), and is 8.6 Å thick, with its lowest 57% of atoms held and Al outermost. In rev-vdW-DF2 it had the lowest surface energy of 26 endings of 5 low-index faces that aren't polar, each in its smallest cell, at chemical potentials midway between those of the film's equilibria with its two neighbouring solids. In rev-vdW-DF2's tests of this slab with Cl, CO and an adatom, a finer k-mesh than the energies' moved an energy of adsorption by up to 0.03 eV (1.9%), a wider cell (where the site was the same) by 0.01 eV (0.7%), and more held layers by 0.05 eV (3.6%), where the percentages are of those energies' mean size. The film is taken to be this form of the crystal, though it may grow in another, or be amorphous.", "method": "Plane-wave PAW DFT in our DFT code. rev-vdW-DF2 made the structures and vibrations, from starts that learned potentials proposed, and r²SCAN+rVV10, optB88-vdW and RPBE are single points on those structures. optB88-vdW is close kin to rev-vdW-DF2, so their agreement shows little, and RPBE has no dispersion, so it binds large fragments too weakly. A star marks what is adsorbed. Each fragment is alone in its cell on a clean face, where a film that grows is crowded and rough. Energies are electronic, with no zero-point energy unless they say so. The slab is Al66Zr18, with its lowest 48 atoms held, in a cell of 1.47 nm² by 30 Å, with a dipole correction. Its k-mesh is 2×2 shifted for structures and 3×3 shifted for energies, which are extrapolated from a Gaussian smearing of 0.2 eV. Each energy had a search for lower electronic states. rev-vdW-DF2's also tested for a magnet, and the other methods have spin only where it found one. Wavenumbers are with the slab held still, so by the reduced mass the stretch of a bond to one of its atoms is too low, by up to about half where that atom is much the lighter. Reactants and products are each at their lowest found, and apart, from runs that aren't among those timed here. For a metal complex that any cycle doses, a whole silane, H2, O2, O3 and N2O, that is only among the forms in which it lands from the gas. Atoms count as bonded within 1.22 times the sum of their covalent radii plus 0.1 Å, and hollows of different stacking aren't told apart.", "search": "The learned potential PET-MAD began 36 scans and 80 guesses with the bonds half made, and refined the lowest, which it also tried at 24 other places. Another learned potential climbed from 32 copies of the lowest tops. DFT tried 4 of the lowest paths, and a lower one may exist. Moves between sites and conformers are taken to be faster than the step. One calculator jumped between all these structures, which is the likely cause of any warning on its trajectory's energy.", "known_errors": ["Against 15 barriers of small molecules on Ru, Rh, Ir and NiAl, derived from measurements (three are those of functionals that match molecular beams, one of them RPBE), the mean absolute error was 0.41 eV (46% of the mean size) in rev-vdW-DF2, 0.50 (55%) in r²SCAN+rVV10, 0.35 (39%) in optB88-vdW and 0.16 (18%) in RPBE. On average rev-vdW-DF2 put the 7 from the gas 0.56 eV (77%) too low, the 5 splittings on the surface 0.29 eV (31%) too low and the 3 recombinations 0.28 eV (22%) too high. In rev-vdW-DF2, 29 differences between them of over 0.2 eV (0.87 on average) were 58% off, and 86% had the right sign. So rev-vdW-DF2 missed our pass mark (0.2 eV and 25%, with differences under 50% off and 85% right in sign). RPBE met it. Trends between faces are barely tested. No measured case had a halogen, a precursor or a large ligand, or was on Mo or a silicide.", "In all 26 whole reactions that were checked against tabulated enthalpies (of metal halides, carbonyls and RuO₄), all four methods put the way from the gaseous precursor to the film too far uphill, by a mean 1.6 to 1.9 eV a molecule (47% to 57% of the mean size). Their spread doesn't show this error, and how it's shared among the steps is unknown.", "A random 162 steps were searched again on PET-MAD alone, about three times as hard and from another seed. In rev-vdW-DF2 its top was over 0.1 eV lower (about 14% of a typical barrier) in 24, and that much higher in 11. Only 10 of the lower ones were converged saddles that lead to the products, and those were at most 0.5 eV lower.", "As a test of the program alone, VASP made r²SCAN+rVV10 single points on the same structures for 1099 steps of smaller fragments without spin. Its barriers differed from our DFT code's by a mean 0.004 eV (0.6% of their mean size), and by at most 0.03."], "outcome": "On the lowest proposed path DFT couldn't converge this step's saddle, so the barrier is only an estimate, which may be too high or too low. The top is no stationary point: DFT relaxed it with its reacting coordinates held where PET-MAD's path was highest, and with springs on any other bond within the adsorbate that was about to part. Its distances from the slab were held too, as a first relaxation slid away from that point or was otherwise unsound. ", "reaction_energy_eV": {"rev-vdW-DF2": -0.55, "r²SCAN+rVV10": -0.72, "optB88-vdW": -0.39, "RPBE": -0.23, "range": "0.49 eV, 104% of their mean size (0.33 eV without RPBE)", "signs": "agree"}, "in_rev-vdW-DF2": {"apart": {"Al(C2H5)3I*": "I to 2 Al", "Al(C2H5)3*": "Al to 2 Al and 1 Zr; C to 1 Al (×2)", "I*": "I to 2 Al"}, "at_the_top": {"bonds_to_the_slab_Å": {"I23–Al(s)": [2.78, 2.82], "I23–Zr(s)": [3.52]}, "own_bonds_Å": {"Al1–C2": 1.98, "C2–C5": 1.54, "Al1–C9": 1.98, "C9–C12": 1.53, "Al1–C16": 1.99, "C16–C19": 1.54}, "bader_charge_e": -0.81, "bader_charges_e": {"Al1": 2.21, "C2": -0.67, "C5": 0.04, "C9": -0.67, "C12": 0.03, "C16": -0.67, "C19": 0.03}, "work_function_eV": {"clean": 4.21, "with_it": 4.24}, "d_band_centre_of_the_bonded_atoms_when_clean_eV": 1.24, "largest_move_of_a_slab_atom_Å": 0.16, "wavenumbers_cm-1": "43i 21i 11 15 38 50 52 68 74 94 97 100 111 119 136 187 199 217 246 261 332 464 488 542 594 619 631 877 886 905 924 934 940 983 991 998 1169 1176 1180 1205 1211 1214 1354 1360 1365 1381 1391 1393 1435 1441 1446 1449 1451 1457 2847 2872 2878 2892 2901 2902 2913 2932 2933 2948 2949 2959 2971 2977 2995", "structure_Å": "Al1 0.00 0.00 3.78; C2 -0.84 1.50 4.77; H3 -0.09 2.30 4.92; H4 -1.01 1.10 5.79; C5 -2.15 2.10 4.24; H6 -2.50 2.94 4.86; H7 -2.96 1.36 4.22; H8 -2.04 2.49 3.21; C9 -1.12 -1.52 3.18; H10 -0.80 -2.35 3.84; H11 -0.79 -1.86 2.18; C12 -2.65 -1.39 3.23; H13 -3.02 -0.61 2.55; H14 -3.00 -1.12 4.24; H15 -3.16 -2.33 2.95; C16 1.95 -0.35 3.87; H17 2.32 -0.05 4.87; H18 2.48 0.33 3.17; C19 2.36 -1.80 3.58; H20 1.96 -2.50 4.33; H21 1.97 -2.14 2.60; H22 3.46 -1.94 3.55; I23 0.79 2.71 1.81; Zr(s) -0.14 3.67 -1.45; Al(s) 2.58 3.19 -0.32; Al(s) 0.39 0.96 -0.32"}}, "run_times": ["a search for a fragment's poses with the learned potential PET-MAD (107 atoms): 1,694 s on 16 vCPUs (Intel Xeon).", "a search for a step's saddles with the learned potential PET-MAD (107 atoms): 2,694 s on 16 vCPUs (Intel Xeon).", "rev-vdW-DF2 search for a saddle and its ends in our DFT code, with the learned potential PET-MAD choosing the steps (107 atoms): 4,357 s on 16 vCPUs (Intel Xeon).", "rev-vdW-DF2 relaxation of a slab in our DFT code (84 atoms): 34 s on 16 vCPUs (Intel Xeon).", "rev-vdW-DF2 single point on a slab in our DFT code, with a search for lower electronic states, 3 runs (84 to 107 atoms): 39 to 377 s each on 16 vCPUs (AMD EPYC, Intel Xeon).", "r²SCAN+rVV10 single point on a slab in our DFT code, with a search for lower electronic states, 2 runs (84 to 107 atoms): 229 to 402 s each on 16 vCPUs (Intel Xeon).", "optB88-vdW single point on a slab in our DFT code, with a search for lower electronic states, 2 runs (84 to 107 atoms): 39 to 58 s each on 16 vCPUs (AMD EPYC).", "RPBE single point on a slab in our DFT code, with a search for lower electronic states, 2 runs (84 to 107 atoms): 41 to 52 s each on 16 vCPUs (AMD EPYC).", "searches for saddles and their ends with a learned potential, and not DFT (107 atoms): 5 s on one shared H100.", "rev-vdW-DF2 relaxation of a held top in our DFT code, with the learned potential PET-MAD choosing the steps (107 atoms): 65 s on 16 vCPUs (Intel Xeon).", "rev-vdW-DF2 force constants of an adsorbate by finite differences in our DFT code, 4 runs (107 atoms): 666 to 1,935 s each on 16 vCPUs (AMD EPYC, Intel Xeon)."]}